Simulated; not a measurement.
{"formula": "TlAgSnF6", "space_group": "P312", "property": "lattice thermal conductivity", "of": {"temperature_K": 600}, "method": {"name": "the phonons' Boltzmann equation by relaxation times, with three-phonon and isotope scattering, and wave-like tunnelling between branches, on forces from r²SCAN", "program": "The DFT code and phono3py 4.13, with our own scripts for the force constants", "known_error": "In our tests near 300 K, some in PBEsol, crystals that were too anharmonic for this method or had imaginary modes came out at 0.3 to 4 times the measured value."}, "notes": ["The crystal is taken as perfectly ordered, and any mixing of its elements on one kind of site, as in a solid solution, would usually lower the conductivity, and greatly if their masses differ widely.", "Wavevectors q are in the reciprocal axes of the conventional cell.", "The vibrations are calculated without spin–orbit coupling, which can shift them with such heavy atoms.", "The remaining notes are on the crystal's structure and ground state.", "r²SCAN puts Cu's and Ag's filled d levels too high, so such a compound's gap is typically 1 to 2 eV too narrow, and can close.", "With spin–orbit coupling a gap in r²SCAN is usually too narrow, so it needn't be nearer the real one than the gap without."], "caution": "Some of these results are doubtful; see the notes after them.", "structure": {"cell": {"a": 6.058, "c": 5.433}, "sites": [["Tl", "1a", 0, 0, 0], ["Ag", "1d", "1/3", "2/3", 0.5], ["Sn", "1f", "2/3", "1/3", 0.5], ["F", "6l", 0.4016, 0.0587, 0.7053]], "relaxed_in": "r²SCAN", "starting_structure": "a calculated one from the Alexandria database"}, "values": {"conductivity_W_per_m_K": null}, "ground_state": {"method": "r²SCAN", "program": "dft", "energy_above_hull_meV_per_atom": 22, "magnetic_order": "none"}, "notes_on_the_results": {"notes": ["The conductivity isn't settled, since the fitted force constants give imaginary phonons, among them one of 12i cm⁻¹ at M (in the Brillouin zone of P312), with 50% of its kinetic energy on F, 29% on Sn and 18% on Ag, so the crystal may be unstable at 0 K in this method, though the error from the fit or the k-points can be as large in a soft mode.", "With the imaginary modes simply left out, phono3py gives 1.6 W/(m K) at 600 K, as a mean over directions, with principal values from 1.6 to 1.8. That is by relaxation times and tunnelling, and without four-phonon scattering. It may be far off, and counts as no value. In our test in DFT, five real crystals with modes of up to 110i cm⁻¹ came out at 0.3 to 1.9 times their measured conductivities.", "Its harmonic spectrum, by frozen waves, leaves it unsettled whether any mode is imaginary. The lowest came out at 11i cm⁻¹ at q = (1/3, 0, 0)."]}, "run_times": {"this_property": ["Drawing of randomly displaced supercells: 3 s on 4 vCPUs (Intel Xeon).", "r²SCAN single point, 160 runs: from 7 s (27 atoms, 4 k-points) to 40 s (27 atoms, 12 k-points) on 4 vCPUs (Intel Xeon), summing to 45 min.", "r²SCAN single point, 2 runs (45 atoms, 9 k-points): 8 to 13 s each on 16 vCPUs (Intel Xeon).", "r²SCAN DFPT permittivity and Born charges with their ground state (9 atoms, 80 k-points, further k-points of its own for the field's response): 9 s on 16 vCPUs (Intel Xeon).", "phono3py, harmonic phonons, after a fit of force constants to given forces (9 atoms, 1,331 q-points): 42 s on 16 vCPUs (AMD EPYC).", "phono3py, phonon Boltzmann transport by relaxation times with three-phonon scattering, after a fit of force constants to given forces (9 atoms, 1,331 q-points): 3.5 min on 16 vCPUs (AMD EPYC).", "Together these used 4.2 vCPU-hours."]}}